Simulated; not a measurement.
{"formula": "BaAg3Al5", "space_group": "Cmcm", "property": "electric field gradients and quadrupole couplings", "method": {"name": "r²SCAN", "program": "dft", "known_error": "In our tests on 74 crystals, 83 quadrupole couplings of various elements lay typically 10% from the measured ones, and within 25% four times in five, though small ones can be far off."}, "notes": ["The gradients are for atoms at rest. Vzz is the tensor's principal value of largest size. A coupling is the size of eQVzz/h, for the isotope's tabulated quadrupole moment Q (Stone, IAEA, INDC(NDS)-0833, 2021). A site's number counts its element's sites in the structure's order."], "caution": "Some of these results are doubtful; see the notes after them.", "structure": {"cell": {"a": 4.261, "b": 13.243, "c": 13.329}, "sites": [["Ba", "4c", 0, 0.162, 0.25], ["Ag", "4c", 0, 0.8772, 0.25], ["Ag", "8f", 0, 0.3861, 0.5425], ["Al", "4a", 0, 0, 0], ["Al", "8f", 0, 0.193, 0.5641], ["Al", "8f", 0, 0.4426, 0.1499]], "relaxed_in": "r²SCAN", "starting_structure": "a calculated one from the Alexandria database"}, "values": {"sites": {"Ba": {"Vzz_1e21_V_per_m2": -0.48, "asymmetry": 0.78, "isotope": "137Ba", "quadrupole_coupling_size_MHz": 2.74, "highest_NQR_line_MHz": 1.5}, "Ag1": {"Vzz_1e21_V_per_m2": 6.8, "asymmetry": 0.27}, "Ag2": {"Vzz_1e21_V_per_m2": -2.61, "asymmetry": 0.8}, "Al1": {"Vzz_1e21_V_per_m2": 2.81, "asymmetry": 0.56, "Vzz_axis": "at 82° to its shortest bond (to Ag)", "isotope": "27Al", "quadrupole_coupling_size_MHz": 9.94, "highest_NQR_line_MHz": 2.83}, "Al2": {"Vzz_1e21_V_per_m2": -1.54, "asymmetry": 0.9, "Vzz_axis": "towards a neighbouring Al", "isotope": "27Al", "quadrupole_coupling_size_MHz": 5.47, "highest_NQR_line_MHz": 1.47}, "Al3": {"Vzz_1e21_V_per_m2": -1.03, "asymmetry": 0.02, "Vzz_axis": "at 54° to its shortest bond (to Ag)", "isotope": "27Al", "quadrupole_coupling_size_MHz": 3.65, "highest_NQR_line_MHz": 1.09}}}, "ground_state": {"method": "r²SCAN", "program": "dft", "energy_above_hull_meV_per_atom": 14, "magnetic_order": "none"}, "notes_on_the_results": {"notes": ["By Löwdin's projections, Al1's p orbital along the axis of Vzz holds 0.65 electrons, and the two across it 0.84 each on average; Al2's p orbital along the axis of Vzz holds 0.84 electrons, and the two across it 0.76 each on average; Al3's p orbital along the axis of Vzz holds 0.85 electrons, and the two across it 0.78 each on average. These counts move charge from anions to cations, so they compare only between sites with like neighbours, and to about 0.03 electron. In our tests an imbalance of under 0.2 electron followed the gradient poorly.", "At Ba, Ag1 and Ag2, a coarser mesh of k-points may change the gradient by up to a quarter, or by 0.04 × 10²¹ V/m² where it is small.", "Where the asymmetry is near 1, Vzz's sign and axis say little."]}, "run_times": {"this_property": ["r²SCAN single point with electric field gradients, 2 runs (18 atoms): 17 s (288 k-points) and 21 s (576 k-points) on 16 vCPUs (AMD EPYC).", "r²SCAN single point (18 atoms, 288 k-points): 21 s on 16 vCPUs (Intel Xeon).", "Together these used 16 vCPU-minutes."]}}